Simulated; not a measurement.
{"formula": "BiIrI6", "space_group": "C2", "property": "electric field gradients and quadrupole couplings", "method": {"name": "r²SCAN+rVV10", "program": "dft", "known_error": "These runs use's own PAW data, which differ from the ground state's."}, "notes": ["Spin–orbit coupling is left out, which can move the gradients at and beside Bi, Ir and I. In our tests it moved some heavy elements' by next to nothing, and Bi's in Bi₂Se₃ by over half.", "The remaining notes are on the crystal's structure and ground state.", "Without spin–orbit coupling, the gap in r²SCAN+rVV10 of a compound of Pb, Bi or Po can be far wider than the real one, as it is in PbTe and Bi₂Te₃.", "With spin–orbit coupling a gap in r²SCAN+rVV10 is usually too narrow, so it needn't be nearer the real one than the gap without."], "caution": "Some of these results are doubtful; see the notes after them.", "structure": {"cell": {"a": 7.307, "b": 12.66, "c": 7.084, "beta": 109.52}, "sites": [["Bi", "2a", 0, 0, 0], ["Ir", "2a", 0, 0.6671, 0], ["I", "4c", 0.2289, 0.8126, 0.2462], ["I", "4c", 0.2216, 0.6707, 0.7646], ["I", "4c", 0.2208, 0.5181, 0.2425]], "relaxed_in": "r²SCAN+rVV10", "starting_structure": "a calculated one from the Open Quantum Materials Database"}, "values": {"sites": {"Bi": {"Vzz_1e21_V_per_m2": 10.4, "asymmetry": 0.09, "Vzz_axis": "at 65° to its shortest bond (to I)", "isotope": "209Bi", "quadrupole_coupling_size_MHz": 106, "highest_NQR_line_MHz": 17.7}, "Ir": {"Vzz_1e21_V_per_m2": -2.38, "asymmetry": 0.96, "isotope": "191Ir", "quadrupole_coupling_size_MHz": 47.0, "highest_NQR_line_MHz": 26.9}, "I1": {"Vzz_1e21_V_per_m2": -52.5, "asymmetry": 0.76, "isotope": "127I", "quadrupole_coupling_size_MHz": 873, "highest_NQR_line_MHz": 240}, "I2": {"Vzz_1e21_V_per_m2": -55.2, "asymmetry": 0.65, "isotope": "127I", "quadrupole_coupling_size_MHz": 918, "highest_NQR_line_MHz": 257}, "I3": {"Vzz_1e21_V_per_m2": -53.7, "asymmetry": 0.71, "isotope": "127I", "quadrupole_coupling_size_MHz": 893, "highest_NQR_line_MHz": 248}}}, "ground_state": {"method": "r²SCAN+rVV10", "program": "dft", "energy_above_hull_meV_per_atom": 48, "magnetic_order": "none"}, "notes_on_the_results": {"notes": ["The gradients are for atoms at rest. Vzz is the tensor's principal value of largest size. A coupling is the size of eQVzz/h, for the isotope's tabulated quadrupole moment Q (Stone, IAEA, INDC(NDS)-0833, 2021, and for Bi arXiv:2503.19488). A site's number counts its element's sites in the structure's order.", "By Löwdin's projections in the DFT code, Bi's p orbital along the axis of Vzz holds 0.76 electrons, and the two across it 0.79 each on average. These counts move charge from anions to cations, so they compare only between sites with like neighbours, and to about 0.03 electron. In our tests an imbalance of under 0.2 electron followed the gradient poorly.", "The gradient at Ir is less sure than the known error says.", "Where the asymmetry is near 1, Vzz's sign and axis say little."]}, "run_times": {"this_property": ["r²SCAN+rVV10 single point with electric field gradients (8 atoms, 135 k-points): 59 s on 4 vCPUs (Intel Xeon).", "r²SCAN+rVV10 single point (8 atoms, 135 k-points): 79 s on 4 vCPUs (Intel Xeon).", "Together these used 9.2 vCPU-minutes."]}}